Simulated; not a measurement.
{"formula": "CaZn2Al2", "space_group": "I4/mmm", "property": "Raman spectrum", "method": {"name": "harmonic modes at Γ, from force constants by perturbation theory in r²SCAN", "program": "The DFT code, with our own scripts for the modes and their symmetries", "known_error": "In our tests on 8 metals, half of 23 measured Raman lines were met within 2.1%, but three were 13 to 15% off."}, "notes": ["The lines' areas aren't calculated.", "The k-points can move a metal's low modes far: in our tests a denser mesh raised one by half in one metal, and made a large imaginary one real in another."], "caution": "Some of these results are doubtful; see the notes after them.", "structure": {"cell": {"a": 4.11, "c": 11.241}, "sites": [["Ca", "2a", 0, 0, 0], ["Zn", "4e", 0, 0, 0.3908], ["Al", "4d", 0, 0.5, 0.25]], "relaxed_in": "r²SCAN", "starting_structure": "a calculated one from the Materials Project"}, "values": {"lines_allowed_by_symmetry": 4, "strongest_line_cm-1": null, "strongest_line_percent_of_area": null, "strongest_line_efficiency_1e-9_per_cm_per_sr": null, "total_efficiency_1e-9_per_cm_per_sr": null, "lines": [{"frequency_cm-1": 124, "symmetry": "Eg", "kinetic_energy_and_motion": "Zn 92%"}, {"frequency_cm-1": 218, "symmetry": "A1g", "kinetic_energy_and_motion": "Zn 100%"}, {"frequency_cm-1": 230, "symmetry": "B1g", "kinetic_energy_and_motion": "Al 100%"}, {"frequency_cm-1": 277, "symmetry": "Eg", "kinetic_energy_and_motion": "Al 92%"}], "optical_modes_by_where_symmetry_allows_them": {"Raman": "A1g + B1g + 2Eg", "infrared": "2A2u + 2Eu"}}, "ground_state": {"method": "r²SCAN", "program": "dft", "energy_above_hull_meV_per_atom": 0, "magnetic_order": "none"}, "notes_on_the_results": {"notes": ["In r²SCAN the crystal has no gap, so any laser would be in resonance.", "A separate calculation of its harmonic spectrum, by frozen waves, found no imaginary mode at its own wavevectors."]}, "run_times": {"this_property": ["r²SCAN DFPT Γ-point phonons with their ground state (5 atoms, 864 k-points): 53 s on 16 vCPUs (AMD EPYC)."]}}